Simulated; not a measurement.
{"formula": "BaAg2InTe4", "space_group": "I-42m", "property": "relaxed structure and formation energy", "method": {"name": "r²SCAN+rVV10", "program": "dft"}, "notes": ["A learned potential took the relaxation's first steps, and DFT finished it. No distortion of lower symmetry was looked for, except any that an order of spins or orbitals brings, so the crystal may be unstable against one.", "The values with spin–orbit coupling rest on a further run, with no atom moved. All the others leave it out.", "The hull is built from a list of measured and predicted phases of these elements, in the same method. Most of those were relaxed by a learned potential and then loosely by DFT, which in a few left the potential's cell as it was.", "In our tests the cohesive energies of 22 transition metals missed by 0.4 eV per atom on average, and a compound carries its elements' errors in proportion.", "The states at the Fermi level are averaged over about 0.1 eV.", "The formation energy is relative to fcc Ag, bcc Ba, fcc In and trigonal Te.", "Our list of phases has no other structure of this formula, so none was compared."], "structure": {"cell": {"a": 7.737, "c": 8.678}, "sites": [["Ag", "4d", 0, 0.5, 0.25], ["Ba", "2a", 0, 0, 0], ["In", "2b", 0, 0, 0.5], ["Te", "8i", 0.2095, 0.2095, 0.3146]], "relaxed_in": "r²SCAN+rVV10", "before_relaxation": {"source": "a calculated one from the Alexandria database", "space_group": "I-42m", "cell": {"a": 7.824, "c": 8.903}, "sites": [["Ag", "4d", 0, 0.5, 0.25], ["Ba", "2a", 0, 0, 0], ["In", "2b", 0, 0, 0.5], ["Te", "8i", 0.2077, 0.2077, 0.3111]]}}, "values": {"formation_energy_eV_per_atom": -0.669, "energy_above_hull_meV_per_atom": 55, "cohesive_energy_eV_per_atom": 3.32, "band_gap_eV": 0.0, "states_at_fermi_level_per_eV_per_atom": 0.43, "unenhanced_sommerfeld_coefficient_mJ_per_K2_per_mol_of_atoms": 1.0, "density_g_per_cm3": 6.26, "volume_Å3_per_atom": 32.46, "magnetic_order": "none", "formation_energy_with_spin_orbit_eV_per_atom": -0.665, "band_gap_with_spin_orbit_eV": 0.0, "states_at_fermi_level_with_spin_orbit_per_eV_per_atom": 0.38, "dimensions_of_bonding": 3, "is_polar": false, "nearest_neighbours_Å": {"In–Te": 2.8, "Ag–Te": 2.83, "Ba–Te": 3.56}, "neighbours": {"Ag": "4 Te at 2.83 Å [AgTe₄, with angles of 92 and 157°]", "Ba": "8 Te at 3.56 Å [BaTe₈ triangular dodecahedron]", "In": "4 Te at 2.80 Å [InTe₄ tetrahedron]", "Te": "1 In at 2.80 Å, 2 Ag at 2.83 Å and 2 Ba at 3.56 Å"}, "lowest_mixture_of_other_formulas": [{"formula": "Ba3Ag2Te6", "space_group": "Imm2", "share_of_atoms": 0.344, "formation_energy_eV_per_atom": -1.217, "structure_is_from": "our own calculations"}, {"formula": "AgInTe2", "space_group": "I-42d", "share_of_atoms": 0.25, "formation_energy_eV_per_atom": -0.325, "structure_is_from": "the Materials Project"}, {"formula": "BaIn2Te4", "space_group": "Cccm", "share_of_atoms": 0.219, "formation_energy_eV_per_atom": -0.959, "structure_is_from": "the Materials Project"}, {"formula": "Ag2Te", "space_group": "P2_1/c", "share_of_atoms": 0.188, "formation_energy_eV_per_atom": -0.081, "structure_is_from": "the Materials Project"}], "energy_above_that_mixture_meV_per_atom": 55}, "notes_on_the_results": {"notes": ["Through its 4 Te, Ag shares edges with 4 Ba, and corners with 4 Ag (Ag–Te–Ag 151°) and 4 In. Through its 8 Te, Ba shares edges with 8 Ag and 2 In, and corners with 8 Ba and 4 In. Through its 4 Te, In shares edges with 2 Ba, and corners with 8 Ag and 4 Ba.", "No lower state came from starting with parallel spins."], "on_the_method": {"known_error": "On compounds with a large volume per atom in our tests, it missed measured formation enthalpies by 0.06 eV per atom and volumes by 1.7% on average. Its competing phases and elements may have used any of our builds. Put on one zero, their energies agreed within 0.13 meV per atom in nine of ten, but about one magnetic run in fifty ended in another state."}}, "run_times": {"relaxation_and_ground_state": ["The learned potential PET-MAD, first guess at the structure, which DFT may not use (8 atoms): 10 s on 4 vCPUs (AMD EPYC).", "r²SCAN+rVV10 single point, 5 runs (8 atoms): from 15 s (45 k-points, spin-polarised) to 26 s (5×5×5 k-mesh, spin-polarised, light settings) on 4 vCPUs (AMD EPYC), summing to 1.7 min.", "r²SCAN+rVV10 relaxation (8 atoms, 192 k-points, 6 steps): 13 s on 16 vCPUs (AMD EPYC).", "r²SCAN+rVV10 single point with band energies (8 atoms, 192 k-points, bands at 94 k-points): 11 s on 16 vCPUs (AMD EPYC).", "r²SCAN+rVV10 single point with density of states (8 atoms, 5×5×5 k-mesh, 10×10×10 k-mesh for the density of states): 15 s on 16 vCPUs (AMD EPYC).", "r²SCAN+rVV10+SOC single point with density of states (8 atoms, 5×5×5 k-mesh, 10×10×10 k-mesh for the density of states): 40 s on 16 vCPUs (AMD EPYC).", "Together these used 28 vCPU-minutes."]}}